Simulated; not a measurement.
{"formula": "Ba5SnGe2", "space_group": "I4/mcm", "property": "electric field gradients and quadrupole couplings", "method": {"name": "r²SCAN", "program": "dft", "known_error": "In our tests on 74 crystals, 83 quadrupole couplings of various elements lay typically 10% from the measured ones, and within 25% four times in five, though small ones can be far off."}, "notes": ["The gradients are for atoms at rest. Vzz is the tensor's principal value of largest size. A coupling is the size of eQVzz/h, for the isotope's tabulated quadrupole moment Q (Stone, IAEA, INDC(NDS)-0833, 2021). A site's number counts its element's sites in the structure's order.", "Spin–orbit coupling is left out, which can move the gradients at and beside Sn. In our tests it moved some heavy elements' by next to nothing, and Bi's in Bi₂Se₃ by over half."], "caution": "Some of these results are doubtful; see the notes after them.", "values": {"sites": {"Ba1": {"Vzz_1e21_V_per_m2": 12.0, "asymmetry": 0.0, "Vzz_axis": "along c", "isotope": "137Ba", "quadrupole_coupling_size_MHz": 68.4, "highest_NQR_line_MHz": 34.2}, "Ba2": {"Vzz_1e21_V_per_m2": 8.72, "asymmetry": 0.17, "Vzz_axis": "towards a neighbouring Ge", "isotope": "137Ba", "quadrupole_coupling_size_MHz": 49.8, "highest_NQR_line_MHz": 25.0}, "Sn": {"Vzz_1e21_V_per_m2": 1.56, "asymmetry": 0.0}, "Ge": {"Vzz_1e21_V_per_m2": 10.6, "asymmetry": 0.1, "isotope": "73Ge", "quadrupole_coupling_size_MHz": 50.4, "highest_NQR_line_MHz": 8.39}}}, "structure": {"cell": {"a": 8.736, "c": 16.863}, "sites": [["Ba", "4c", 0, 0, 0], ["Ba", "16l", 0.1805, 0.6805, 0.1367], ["Sn", "4a", 0, 0, 0.25], ["Ge", "8h", 0.3932, 0.8932, 0]], "relaxed_in": "r²SCAN", "starting_structure": "a calculated one from the Alexandria database"}, "ground_state": {"method": "r²SCAN", "program": "dft", "energy_above_hull_meV_per_atom": 0, "magnetic_order": "none"}, "notes_on_the_results": {"notes": ["At Sn and Ge, a coarser mesh of k-points may change the gradient by up to a quarter, or by 0.04 × 10²¹ V/m² where it is small."]}, "run_times": {"this_property": ["r²SCAN single point with electric field gradients, 2 runs (16 atoms): 10 s (147 k-points) and 18 s (288 k-points) on 16 vCPUs (AMD EPYC)."]}}